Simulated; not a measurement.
{"formula": "Mg2Au4ZnSn", "space_group": "R-3m", "property": "relaxed structure and formation energy", "method": {"name": "r²SCAN", "program": "dft", "known_error": "On alloys and other crystals with few anions or none in our tests, it missed measured formation enthalpies by 0.05 eV per atom and volumes by 1.5% on average. Its competing phases and elements may have used any of our builds. Put on one zero, their energies agreed within 0.13 meV per atom in nine of ten, but about one magnetic run in fifty ended in another state."}, "notes": ["A learned potential took the relaxation's first steps, and DFT finished it. No distortion of lower symmetry was looked for, except any that an order of spins or orbitals brings, so the crystal may be unstable against one.", "The values with spin–orbit coupling rest on a further run, with no atom moved. All the others leave it out.", "The hull is built from a list of measured and predicted phases of these elements, in the same method. Most of those were relaxed by a learned potential and then loosely by DFT, which in a few left the potential's cell as it was.", "In our tests the cohesive energies of 22 transition metals missed by 0.4 eV per atom on average, and a compound carries its elements' errors in proportion.", "The states at the Fermi level are averaged over about 0.1 eV.", "A label such as Au1 counts that element's sites, in the structure's order.", "Our list of phases has no other structure of this formula, so none was compared.", "r²SCAN puts grey tin, the reference for Sn, about 0.1 eV per atom too far below white tin, the metal (against the real difference in Mehl et al., arXiv:2010.07168). So a metal's formation energy can be about 0.1 eV too high for each Sn atom, as our fit to measured intermetallics also finds, with a wide scatter. That changes its energy above the hull only where elemental Sn is a competing phase."], "structure": {"cell": {"a": 4.615, "c": 23.376}, "sites": [["Mg", "6c", 0, 0, 0.2513], ["Au", "6c", 0, 0, 0.1155], ["Au", "6c", 0, 0, 0.3678], ["Zn", "3a", 0, 0, 0], ["Sn", "3b", 0, 0, 0.5]], "relaxed_in": "r²SCAN", "before_relaxation": {"source": "a calculated one from the Alexandria database", "space_group": "R-3m", "cell": {"a": 4.671, "c": 23.564}, "sites": [["Mg", "6c", 0, 0, 0.2512], ["Au", "6c", 0, 0, 0.117], ["Au", "6c", 0, 0, 0.3678], ["Zn", "3a", 0, 0, 0], ["Sn", "3b", 0, 0, 0.5]]}}, "values": {"formation_energy_eV_per_atom": -0.355, "energy_above_hull_meV_per_atom": 61, "cohesive_energy_eV_per_atom": 3.09, "band_gap_eV": 0.0, "states_at_fermi_level_per_eV_per_atom": 0.25, "unenhanced_sommerfeld_coefficient_mJ_per_K2_per_mol_of_atoms": 0.58, "density_g_per_cm3": 11.79, "volume_Å3_per_atom": 17.97, "magnetic_order": "none", "formation_energy_with_spin_orbit_eV_per_atom": -0.355, "band_gap_with_spin_orbit_eV": 0.0, "states_at_fermi_level_with_spin_orbit_per_eV_per_atom": 0.25, "dimensions_of_bonding": 3, "is_polar": false, "nearest_neighbours_Å": {"Au–Zn": 2.7, "Mg–Au": 2.72, "Au–Sn": 2.92}, "neighbours": {"Mg": "8 Au at 2.72 to 3.17 Å, 3 Zn at 3.28 Å and 3 Sn at 3.32 Å", "Au1": "1 Zn at 2.70 Å, 4 Mg (3 at 2.78 and 1 at 3.17 Å), 3 Sn at 2.92 Å and 3 Au at 3.27 Å", "Au2": "4 Mg (1 at 2.72 and 3 at 2.89 Å), 3 Zn at 2.78 Å, 1 Sn at 3.09 Å and 6 Au (3 at 3.11 and 3 at 3.27 Å)", "Zn": "8 Au (2 at 2.70 and 6 at 2.78 Å) [cube]", "Sn": "8 Au (6 at 2.92 and 2 at 3.09 Å) and 6 Mg at 3.32 Å"}, "lowest_mixture_of_other_formulas": [{"formula": "MgAuSn", "space_group": "F-43m", "share_of_atoms": 0.375, "formation_energy_eV_per_atom": -0.473, "structure_is_from": "the Materials Project"}, {"formula": "MgAu2Zn", "space_group": "P6_3/mmc", "share_of_atoms": 0.25, "formation_energy_eV_per_atom": -0.431, "structure_is_from": "OQMD"}, {"formula": "MgAu3", "space_group": "Cmcm", "share_of_atoms": 0.25, "formation_energy_eV_per_atom": -0.409, "structure_is_from": "the Materials Project"}, {"formula": "AuZn", "space_group": "P2_13", "share_of_atoms": 0.125, "formation_energy_eV_per_atom": -0.232, "structure_is_by_analogy": true}], "energy_above_that_mixture_meV_per_atom": 61}, "notes_on_the_results": {"notes": ["The formation energy is relative to hcp Mg, fcc Au, hcp Zn and grey Sn.", "The AuZn in the mixture lies 10 meV per atom below a measured form, which is in space group Pm-3m (COD 1510322).", "No lower state came from starting with parallel spins."]}, "run_times": {"relaxation_and_ground_state": ["The learned potential PET-MAD, first guess at the structure, which DFT may not use (8 atoms): 12 s on 4 vCPUs (Intel Xeon).", "r²SCAN single point, 5 runs (8 atoms): from 5 s (64 k-points, spin-polarised) to 20 s (784 k-points) on 4 vCPUs (AMD EPYC), summing to 64 s.", "r²SCAN relaxation (8 atoms, 256 k-points, 4 steps): 17 s on 4 vCPUs (AMD EPYC).", "r²SCAN relaxation (8 atoms, 784 k-points, 5 steps): 13 s on 16 vCPUs (AMD EPYC).", "r²SCAN single point with band energies (8 atoms, 392 k-points, bands at 154 k-points): 10 s on 16 vCPUs (AMD EPYC).", "r²SCAN single point with density of states (8 atoms, 196 k-points, 1,568-point k-mesh for the density of states): 10 s on 4 vCPUs (AMD EPYC).", "r²SCAN+SOC single point with density of states (8 atoms, 196 k-points, 1,568-point k-mesh for the density of states): 23 s on 16 vCPUs (AMD EPYC).", "Together these used 19 vCPU-minutes."]}}